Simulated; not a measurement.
{"formula": "MgFe2Pd8", "space_group": "C2/m", "property": "relaxed structure and formation energy", "method": {"name": "r²SCAN", "program": "dft", "known_error": "On magnetic metals in our tests, it missed measured formation enthalpies by 0.08 eV per atom and volumes by 2% on average. Its competing phases and elements may have used any of our builds. Put on one zero, their energies agreed within 0.13 meV per atom in nine of ten, but about one magnetic run in fifty ended in another state."}, "notes": ["A learned potential took the relaxation's first steps, and DFT finished it. No distortion of lower symmetry was looked for, except any that an order of spins or orbitals brings, so the crystal may be unstable against one.", "The hull is built from a list of measured and predicted phases of these elements, in the same method. Most of those were relaxed by a learned potential and then loosely by DFT, which in a few left the potential's cell as it was.", "In our tests the cohesive energies of 22 transition metals missed by 0.4 eV per atom on average, and a compound carries its elements' errors in proportion.", "The states at the Fermi level are averaged over about 0.1 eV.", "A label such as Pd1 counts that element's sites, in the structure's order.", "The formation energy is relative to hcp Mg, ferromagnetic bcc Fe and fcc Pd (ferromagnetic in r²SCAN, unlike the real metal; the moments lower that metal by about 10 meV per Pd atom).", "Our list of phases has no other structure of this formula, so none was compared.", "r²SCAN puts the magnetic metals Cr, Fe and Co too low in energy beside many of their compounds, so one that has been made can seem unstable, most of all where that element is among its competing phases. In our tests, the formation energies of CoSb, Co₂P, Zr₂Co, HfCo₂, FeGe, FeSi and Cr₃Si lay about 0.1 to 0.2 eV per atom above measured ones, but those of Pt's alloys with Cr or Fe (CrPt₃, FePt, FePt₃ and Fe₃Pt) lay about as far below.", "r²SCAN can give a metal moments that are too large, or that the real one lacks, and can choose the wrong order."], "values": {"formation_energy_eV_per_atom": -0.265, "energy_above_hull_meV_per_atom": 10, "cohesive_energy_eV_per_atom": 4.25, "band_gap_eV": 0.0, "states_at_fermi_level_per_eV_per_atom": 0.53, "unenhanced_sommerfeld_coefficient_mJ_per_K2_per_mol_of_atoms": 1.25, "density_g_per_cm3": 10.15, "volume_Å3_per_atom": 14.68, "magnetic_order": "ferromagnetic", "kind_of_order_is_decided_in_this_method": true, "net_moment_μB_per_formula_unit": 8.44, "dimensions_of_bonding": 3, "is_polar": false, "nearest_neighbours_Å": {"Fe–Pd": 2.59, "Mg–Pd": 2.67}, "neighbours": {"Mg": "12 Pd at 2.67 to 2.85 Å [cuboctahedron]", "Fe": "10 Pd at 2.59 to 2.76 Å and 2 Fe at 2.96 Å [cuboctahedron]", "Pd1": "3 Fe (2 at 2.65 and 1 at 2.70 Å), 8 Pd at 2.71 to 2.93 Å and 1 Mg at 2.81 Å [cuboctahedron]", "Pd2": "3 Fe (1 at 2.59 and 2 at 2.76 Å), 1 Mg at 2.67 Å and 8 Pd at 2.70 to 2.78 Å [cuboctahedron]", "Pd3": "3 Fe (2 at 2.64 and 1 at 2.66 Å), 7 Pd at 2.70 to 2.88 Å and 2 Mg at 2.85 Å [cuboctahedron]", "Pd4": "1 Fe at 2.64 Å, 9 Pd at 2.73 to 2.88 Å and 2 Mg at 2.78 Å [cuboctahedron]"}, "shortest_distances_of_other_pairs_Å": {"Mg–Fe": 3.79, "Mg–Mg": 3.97}, "lowest_mixture_of_other_formulas": [{"formula": "Fe2Pd7", "space_group": "Fmmm", "share_of_atoms": 0.545, "formation_energy_eV_per_atom": -0.157, "structure_is_by_analogy": true}, {"formula": "MgPd2", "space_group": "Pnma", "share_of_atoms": 0.273, "formation_energy_eV_per_atom": -0.587, "structure_is_from": "the Materials Project"}, {"formula": "FePd2", "space_group": "I4/mmm", "share_of_atoms": 0.182, "formation_energy_eV_per_atom": -0.161, "structure_is_from": "Alexandria"}], "energy_above_that_mixture_meV_per_atom": 10}, "structure": {"cell": {"a": 13.761, "b": 3.967, "c": 6.173, "beta": 106.55}, "sites": [["Mg", "2a", 0, 0, 0], ["Fe", "4i", 0.276, 0, 0.3479], ["Pd", "4i", 0.1011, 0, 0.4655], ["Pd", "4i", 0.1809, 0, 0.9208], ["Pd", "4i", 0.3536, 0, 0.7949], ["Pd", "4i", 0.4551, 0, 0.2726]], "relaxed_in": "r²SCAN", "before_relaxation": {"source": "a calculated one from the Alexandria database", "space_group": "C2/m", "cell": {"a": 13.95, "b": 3.969, "c": 6.21, "beta": 106.03}, "sites": [["Mg", "2a", 0, 0, 0], ["Fe", "4i", 0.2749, 0, 0.3503], ["Pd", "4i", 0.1002, 0, 0.4646], ["Pd", "4i", 0.1814, 0, 0.9176], ["Pd", "4i", 0.3547, 0, 0.7976], ["Pd", "4i", 0.4549, 0, 0.2723]]}}, "run_times": {"relaxation_and_ground_state": ["The learned potential PET-OMat, first guess at the structure, which DFT may not use (11 atoms): 12 s on 4 vCPUs (AMD EPYC).", "r²SCAN single point, 2 runs (11 atoms): 15 s (225 k-points, light settings) and 16 s (72 k-points, spin-polarised) on 4 vCPUs (AMD EPYC).", "r²SCAN single point, 21 runs (spin-polarised): from 10 s (11 atoms, 240 k-points, light settings) to 2.3 min (44 atoms, 160 k-points) on 16 vCPUs (AMD EPYC), summing to 9.0 min.", "r²SCAN relaxation, 3 runs (spin-polarised): from 22 s (11 atoms, 240 k-points, 5 steps) to 3.3 min (44 atoms, 160 k-points, 4 steps) on 16 vCPUs (AMD EPYC), summing to 4.5 min.", "r²SCAN single point with band energies (11 atoms, 640 k-points, bands at 404 k-points, spin-polarised): 50 s on 16 vCPUs (AMD EPYC).", "Together these used 3.9 vCPU-hours."]}}